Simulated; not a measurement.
{"material": "amorphous As₁₇Te₆₄Se₁₉", "nominal_atomic_percent": {"As": 17.0, "Se": 19.0, "Te": 64.0}, "how_its_cells_were_made": "A learned potential (a NEP) cooled 6 melts of about 100 atoms (starting temperature 1200 K) at 0.7 K/ps, under 0.3 GPa, and another, PET-MAD, annealed them. VASP, in r²SCAN+rVV10 without spin, then relaxed each glass's atoms and volume at 0 K. The melts were cooled under a load, which was chosen to bring six trial glasses near their measured densities. So fast a quench leaves more disorder than a real glass has, and the composition may really crystallise or unmix.", "cell": "Number 2 of 6. One cell's values scatter about the glass's.", "atoms_in_the_cell": {"As": 18, "Se": 19, "Te": 65}, "structure": {"method": "A learned potential's quench, last relaxed in r²SCAN+rVV10 by our DFT code.", "cubic_cell_side_angstrom": 15.053, "positions_angstrom": {"As": [[10.52, 3.6, 14.93], [6.43, 5.27, 10.52], [12.58, 3.49, 8.29], [2.88, 4.44, 7.77], [12.95, 0.14, 7.98], [3.5, 0.97, 5.01], [3.43, 12.42, 3.73], [9.92, 6.89, 13.28], [2.52, 2.46, 3.25], [3.91, 11.4, 5.97], [6.99, 11.63, 8.12], [1.21, 14.87, 10.26], [7.15, 5.29, 12.89], [3.42, 12.93, 12.82], [6.6, 13.93, 11.31], [12.73, 10.31, 3.64], [14.6, 8.34, 5.92], [14.93, 6.43, 9.23]], "Se": [[0.68, 2.17, 10.72], [11.4, 1.59, 9.19], [12.9, 7.21, 7.26], [5.89, 13.57, 8.97], [4.44, 14.93, 11.91], [14.76, 5.22, 0.52], [14.42, 2.03, 7.62], [3.51, 7.58, 10.61], [13.49, 10.5, 5.94], [6.52, 11.82, 12.29], [11.04, 2.49, 12.8], [0.59, 5.02, 7.34], [2.67, 12.9, 7.51], [3.92, 5.07, 5.62], [3.53, 13.18, 0.12], [8.23, 2.97, 0.34], [14.03, 14.0, 9.78], [5.06, 10.22, 8.78], [6.1, 12.42, 5.97]], "Te": [[0.43, 11.01, 9.01], [0.43, 3.83, 3.97], [10.77, 13.65, 11.46], [1.71, 2.66, 13.01], [1.69, 5.85, 11.1], [10.13, 10.73, 3.96], [3.02, 7.4, 0.24], [13.27, 6.92, 14.27], [14.48, 2.85, 14.68], [14.08, 0.32, 3.57], [2.11, 6.03, 4.12], [11.12, 9.27, 13.18], [13.33, 9.79, 10.43], [13.4, 13.3, 1.87], [1.15, 8.94, 1.77], [2.92, 9.83, 11.76], [6.94, 8.14, 5.6], [7.52, 7.9, 12.97], [0.3, 10.55, 14.73], [7.98, 4.79, 3.22], [3.05, 1.78, 7.44], [6.81, 11.57, 3.04], [12.64, 12.37, 13.0], [12.92, 7.75, 3.1], [8.66, 4.35, 9.32], [10.67, 10.38, 0.71], [5.29, 2.9, 10.7], [6.43, 2.8, 8.12], [9.95, 2.76, 5.31], [4.4, 9.39, 14.09], [0.99, 11.59, 4.18], [9.34, 11.38, 10.63], [3.98, 0.96, 0.3], [9.81, 6.5, 0.89], [11.91, 4.34, 3.7], [8.36, 8.38, 9.68], [11.26, 6.78, 5.13], [4.61, 4.88, 13.48], [6.73, 12.15, 0.2], [0.97, 13.88, 12.67], [12.4, 14.75, 14.73], [11.86, 2.12, 1.61], [8.71, 2.03, 11.87], [9.63, 13.63, 7.3], [7.89, 0.45, 5.94], [8.41, 4.99, 6.02], [1.46, 8.78, 7.75], [13.32, 4.72, 10.56], [0.85, 13.82, 5.85], [5.99, 15.0, 2.4], [9.2, 9.18, 7.09], [4.4, 10.15, 2.83], [5.29, 7.86, 7.73], [1.57, 0.43, 1.92], [10.62, 6.77, 10.14], [6.15, 6.63, 2.42], [9.39, 12.94, 0.16], [0.24, 8.4, 12.93], [8.73, 14.49, 3.39], [11.37, 10.89, 8.71], [5.79, 2.17, 4.11], [11.13, 13.22, 4.99], [7.89, 0.72, 14.23], [8.23, 8.61, 1.79], [4.19, 3.78, 1.01]]}}, "density": {"method": "The volume that VASP's r²SCAN+rVV10 gave after the learned potential's quench.", "known_error": "It was about 4% under the measured density in 32 chalcogenide glasses and films.", "g_per_cm3": 5.43}, "thermal_conductivity": {"method": "Calculated by the harmonic theory of Allen and Feldman, in r²SCAN+rVV10 without spin, by our plane-wave PAW DFT code. That relaxed the cell's atoms again at its volume, to 0.003 eV/Å, and found its force constants by perturbation theory, at 300 eV and Γ. They were interpolated to 4×4×4 wavevectors. The long-ranged forces of the Born charges are left out in this cell, where the filled and empty levels at that k-point, which may be a defect's, lie within 0.5 eV, and the levels there are smeared by 0.05 eV. A mode's diffusivity sums its couplings to the others by the heat flux, and we gave that sum's delta function a Gaussian's standard deviation of 0.27 meV, which is four spacings of the lower half of the modes. The modes have Bose–Einstein statistics, and the structure is frozen at every temperature. Anharmonicity, the long free paths of sound waves, any electrons' heat and a film's interfaces are left out.", "known_error": "It usually reads low, and it failed its check on changes. For about 35 chalcogenide glasses and films at room temperature, it gave a median of about 0.75 of the measured value, and 0.6 to 1.15 for eight in ten. Most bulk selenides read about 0.7, as did Ge₂Sb₂Te₅, the best-measured film, while one laboratory's films and two Te-rich glasses mostly read high. It followed the changes among bulk Ge–Ga–Se glasses, but among like tellurides it did worse than assuming none. Other temperatures are unchecked, and many such glasses soften or crystallise below 600 K.", "cautions": ["Some of these results are doubtful; see the notes after them."], "at_300_k_w_per_m_k": 0.133, "along_x_y_and_z_at_300_k_w_per_m_k": [0.135, 0.13, 0.136], "by_temperature_w_per_m_k": {"100 K": 0.127, "150 K": 0.131, "200 K": 0.132, "250 K": 0.133, "300 K": 0.133, "400 K": 0.134, "500 K": 0.134, "600 K": 0.134}, "notes_on_the_results": {"cautions": ["In this cell, some interpolated modes away from Γ are imaginary, and are left out."]}}, "run_times": ["r²SCAN+rVV10 relaxation, perturbation theory and Allen–Feldman sums in our DFT code (102 atoms): 3,363 s on 16 vCPUs (AMD EPYC)."]}